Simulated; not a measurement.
{"formula": "Y2Ga3Al3", "space_group": "Pmmm", "property": "orbital make-up of the electronic states", "method": {"name": "r²SCAN, with Löwdin's projections of the states", "program": "our DFT code", "known_error": "In our tests on 61 crystals, our DFT code and VASP agreed within 0.05 eV on a centre and 1 point on a share nine times in ten, but another choice of orbitals often changes a share by 10 to 60% of itself, and typically moves a centre by 0.1 eV, or by 0.3 for an early metal's d and 0.7 for a metal's p."}, "notes": ["Our DFT code projects the states on free atoms' orbitals, made orthogonal by Löwdin's method, and our own script averages over energy, so counts and shares are approximate.", "A shell's centre is the mean energy of the middle 80% of its filled states, over all its element's atoms, and its marks are the means around their 10% and 90% points. Its count includes its share of the bonds, so a formally empty shell has one too.", "Energies are from the Fermi level, and states are counted down to −17 eV. A shell may have gaps between its marks, so its centre is a mean and needn't be a level. Weight in a distant band can pull a mark far out, and the centre too.", "Densities of states are of both spins, and are converged to about 5%, except beside narrow peaks and in dips. Those at the Fermi level are averaged over about 0.1 eV, so beside a steep edge they take in its tail.", "The rest of the states lies in shells that aren't named, such as most elements' outer s, or in no orbital, as between the atoms. Most metals' empty p shells aren't projected on, so their neighbours' counts and shares take in part of that weight.", "The d shell of Y is wide enough to take in part of the neighbours' states, so its weight in the filled states and at the Fermi level can be too high."], "structure": {"cell": {"a": 4.248, "b": 4.268, "c": 8.4}, "sites": [["Y", "2q", 0, 0, 0.2471], ["Ga", "1b", 0.5, 0, 0], ["Ga", "1d", 0.5, 0, 0.5], ["Ga", "1e", 0, 0.5, 0], ["Al", "1g", 0, 0.5, 0.5], ["Al", "2t", 0.5, 0.5, 0.2538]], "relaxed_in": "r²SCAN", "starting_structure": "a calculated one from the Alexandria database"}, "values": {"filled_shells": {"Y 4d": {"electrons_per_atom": 2.6, "centre_eV": -2.6, "lower_mark_eV": -6.3, "upper_mark_eV": -0.5}, "Ga 4s": {"electrons_per_atom": 1.1, "centre_eV": -6.37, "lower_mark_eV": -9.1, "upper_mark_eV": -2.6}, "Ga 4p": {"electrons_per_atom": 2.0, "centre_eV": -3.19, "lower_mark_eV": -7.3, "upper_mark_eV": -0.9}, "Al 3p": {"electrons_per_atom": 1.9, "centre_eV": -3.37, "lower_mark_eV": -7.8, "upper_mark_eV": -0.9}}, "states_at_the_fermi_level_per_eV_per_atom": 0.37, "mean_states_per_eV_per_atom_in_ranges_from_the_fermi_level": {"−1.5 to 0 eV": 0.36, "−0.3 to 0 eV": 0.34, "0 to 0.3 eV": 0.36, "0 to 1.5 eV": 0.4}, "shares_at_the_fermi_level_percent": {"Y 4d": 30, "Al 3p": 24, "Ga 4p": 23, "Ga 4s": 11, "the rest": 12}, "states_at_the_fermi_level_per_eV_per_atom_of_its_element": {"Y 4d": 0.45, "Ga 4s": 0.11, "Ga 4p": 0.22, "Al 3p": 0.23}}, "ground_state": {"method": "r²SCAN", "program": "our DFT code", "energy_above_hull_meV_per_atom": 72, "magnetic_order": "none"}, "notes_on_the_results": {"notes": ["Within 1.5 eV of the Fermi level the density of states, per eV and atom and averaged over about 0.1 eV, is highest (0.56) at the lower end of that range. Within 1.5 eV of the Fermi level it is lowest (0.28) at +0.40 eV."]}, "run_times": {"this_property": ["Our DFT code, r²SCAN single point with density of states (8 atoms, 360 k-points, 1,920-point k-mesh for the density of states): 16 s on 16 vCPUs (AMD EPYC)."]}}